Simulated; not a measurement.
{"formula": "Sr2RuSbO6", "space_group": "P2_1/c", "property": "refractive index and optical absorption", "method": {"name": "r²SCAN by independent particles, moved to HSE06's gap, without excitons, local fields, phonons or spin–orbit coupling", "program": "dft", "known_error": "We have no test on magnets, and in our tests on 54 other crystals with direct gaps over 1.2 eV, it missed the refractive index measured below the gap by 3% on average."}, "notes": ["Spin–orbit coupling, which is left out, may change the gap and this spectrum.", "The onsets share the error of HSE06's gap. In our one test on a magnet of a 4d or 5d metal HSE06's gap was about 2 eV wider than the measured one, and in 44 magnetic insulators of 3d metals it missed by 0.7 eV on average.", "The remaining notes are on the crystal's structure and ground state.", "The magnetic orders were compared without spin–orbit coupling, which is strong on Ru, and can change which is lowest.", "r²SCAN can choose the wrong magnetic order, or give one to a crystal that really has none."], "caution": "Some of these results are doubtful; see the notes after them.", "values": {"refractive_index_at_long_wavelengths": 2.36, "electronic_permittivity": 5.59, "refractive_index_at_589_nm": 2.6, "refractive_index_at_589_nm_by_polarisation": {"along c": 2.28, "perpendicular to the bc plane": 2.68, "along b": 3.03}, "birefringence_at_long_wavelengths": 0.046, "birefringence_at_589_nm": 0.742, "abbe_number": null, "onset_of_direct_absorption_at_1_per_μm_eV": 2.01, "onset_above_band_gap_eV": 0.05, "onset_of_direct_absorption_at_10_per_μm_eV": 2.04, "direct_absorption_at_589_nm_per_μm": 22, "efficiency_of_an_ideal_solar_cell_0.5_μm_thick_by_direct_absorption_percent": 21.6}, "structure": {"cell": {"a": 5.634, "b": 5.679, "c": 9.719, "beta": 125.18}, "sites": [["Sr", "4e", 0.244, 0.0293, 0.7501], ["Ru", "2a", 0, 0, 0], ["Sb", "2d", 0.5, 0, 0.5], ["O", "4e", 0.1874, 0.205, 0.4664], ["O", "4e", 0.2582, 0.7176, 0.4672], ["O", "4e", 0.3186, 0.015, 0.253]], "relaxed_in": "r²SCAN", "starting_structure": "a calculated one from the Alexandria database"}, "ground_state": {"method": "r²SCAN", "program": "dft", "energy_above_hull_meV_per_atom": 73, "magnetic_order": "antiferromagnetic"}, "notes_on_the_results": {"notes": ["Every transition is moved up by 1.34 eV, which makes the least direct gap 2.01 eV, as in HSE06. The band gap in HSE06 is 1.96 eV, and without phonons nothing is absorbed between the two.", "The transition across r²SCAN's least direct gap is forbidden or nearly so: its Kane energy 2|p|²/m is under 0.01 eV. No transition at that point up to 3.0 eV higher has a mean Kane energy of 1 eV. But absorption is strong just above that gap, so the transition across the least direct gap doesn't describe the edge.", "The polarisations' onsets lie close together: their spread, from where one reaches 1 per μm to where all do, is 0.01 eV.", "Up to 9 eV, the mean ε₂, smoothed by 0.1 eV, has peaks of 3.2 at 2.1 eV, 5.2 at 2.7 eV, 3.6 at 6.4 eV and 4.0 at 7.5 eV.", "Light of 589 nm lies above the direct gap, so the index there is the real part of a complex one, which we haven't tested and which can change fast with the wavelength. The mean index rises by 0.2871 from 656 to 486 nm, for an Abbe number of 5.4, which doesn't count, since the crystal absorbs at or near those wavelengths.", "Sunlight (AM1.5G) offers 15.5 mA/cm² above the band gap of 1.96 eV, of which a film 500 nm thick on a mirror, with no reflection at its front, absorbs 14.2 by direct transitions. With only the radiative loss of a perfect absorber with that gap, a film's efficiency would be 21.6%. That is as uncertain as the absorption near the edge.", "The shift exceeds the gap that it corrects, so the strength of the absorption near the edge is uncertain. Where that absorption is strong, the index is uncertain too, even at long wavelengths. In a magnet one shift for all transitions is crude, and those within an ion's own shell, which colour many such crystals, are missing. If p, d or f levels of Sb form a band edge, spin–orbit coupling mixes them, which can brighten a weak or forbidden transition, though not one that parity forbids.", "HSE06 can hold up moments and open a false gap in a compound of a 4d or 5d metal that is really a metal, as many ruthenates and molybdates are.", "The remaining notes are on the crystal's structure and ground state.", "Without a U, the gap in r²SCAN of a compound with moments on an open d shell can be several times too narrow."]}, "run_times": {"this_property": ["HSE06 single point with band energies (40 atoms, 18 k-points, bands at 8 k-points, spin-polarised): 1.7 min on 32 vCPUs (AMD EPYC).", "r²SCAN single point with independent-particle optics (40 atoms, 80 k-points, 346 bands, k·p interpolation between the k-points, spin-polarised): 2.9 min on 16 vCPUs (AMD EPYC).", "r²SCAN single point with independent-particle optics (40 atoms, 80 k-points, 1 k-point for the optics, 110 empty bands, spin-polarised): 86 s on 16 vCPUs (AMD EPYC).", "Together these used 2.0 vCPU-hours."]}}